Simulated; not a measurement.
{"formula": "GeSe2", "space_group": "Fdd2", "property": "orbital make-up of the electronic states", "method": {"name": "r²SCAN+rVV10, with Löwdin's projections of the states", "program": "our DFT code", "known_error": "In our tests on 61 crystals, our DFT code and VASP agreed within 0.05 eV on a centre and 1 point on a share nine times in ten, but another choice of orbitals often changes a share by 10 to 60% of itself, and typically moves a centre by 0.1 eV, or by 0.3 for an early metal's d and 0.7 for a metal's p."}, "notes": ["Our DFT code projects the states on free atoms' orbitals, made orthogonal by Löwdin's method, and our own script averages over energy, so counts and shares are approximate.", "A shell's centre is the mean energy of the middle 80% of its filled states, over all its element's atoms, and its marks are the means around their 10% and 90% points. Its count includes its share of the bonds, so a formally empty shell has one too.", "Energies are from the valence-band top, and states are counted down to −17 eV. A shell may have gaps between its marks, so its centre is a mean and needn't be a level. Weight in a distant band can pull a mark far out, and the centre too.", "The shares of the highest filled and the lowest empty state are means over any states that are degenerate with them. Those within 0.3 eV can differ, since a flatter band nearby can outweigh that state.", "The rest of the states lies in shells that aren't named, such as most elements' outer s, or in no orbital, as between the atoms.", "These states are calculated without spin–orbit coupling, which would split Se 4p.", "The remaining notes are on the crystal's structure and ground state.", "The gap in r²SCAN+rVV10 is typically 20 to 30% too narrow, by our tests."], "caution": "The crystal's structure or ground state is in some doubt; see the notes after the results.", "structure": {"cell": {"a": 12.382, "b": 23.671, "c": 7.163}, "sites": [["Ge", "8a", 0, 0, 0], ["Ge", "16b", 0.1235, 0.1383, -0.0163], ["Se", "16b", 0.0484, 0.0746, 0.2051], ["Se", "16b", 0.0579, 0.1288, 0.6748], ["Se", "16b", 0.0866, 0.2306, 0.0891]], "relaxed_in": "r²SCAN+rVV10", "starting_structure": "a calculated one from the Materials Project"}, "values": {"filled_shells": {"Ge 4s": {"electrons_per_atom": 1.3, "centre_eV": -9.33, "lower_mark_eV": -14.2, "upper_mark_eV": -6.1}, "Ge 4p": {"electrons_per_atom": 2.3, "centre_eV": null, "lower_mark_eV": null, "upper_mark_eV": -2.0}, "Se 4p": {"electrons_per_atom": 4.3, "centre_eV": -2.09, "lower_mark_eV": -5.7, "upper_mark_eV": -0.3}}, "shares_within_0.3_eV_of_the_valence_band_top_percent": {"Se 4p": 97, "Ge 4p": 1, "the rest": 2}, "shares_within_0.3_eV_of_the_conduction_band_bottom_percent": {"Se 4p": 53, "Ge 4s": 30, "Ge 4p": 8, "the rest": 9}, "shares_of_the_highest_filled_state_percent": {"Se 4p": 97, "Ge 4p": 1, "the rest": 1}, "shares_of_the_lowest_empty_state_percent": {"Se 4p": 52, "Ge 4s": 32, "Ge 4p": 7, "the rest": 9}}, "ground_state": {"method": "r²SCAN+rVV10", "program": "our DFT code", "energy_above_hull_meV_per_atom": 11, "magnetic_order": "none"}, "notes_on_the_results": {"notes": ["Part of Ge 4p lies far down, among the s bands, which pull its lower mark down to −12.9 eV, and can pull its centre too, which comes out at −5.26 eV, so neither is given as a value.", "The remaining notes are on the crystal's structure and ground state.", "The crystal lies 11 meV per atom above another structure of this formula, one from the Materials Project in space group I-42d."]}, "run_times": {"this_property": ["Our DFT code, r²SCAN+rVV10 single point with density of states (18 atoms, 5×5×5 k-mesh, 10×10×10 k-mesh for the density of states): 3.0 min on 16 vCPUs (AMD EPYC)."]}}